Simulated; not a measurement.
{"material": "TiNi₂Ga on 3C-SiC(110)", "family": "contacts to silicon carbide", "design": {"semiconductor": "3C-SiC", "face": "(110)", "contact": "TiNi2Ga"}, "name": "TiNi₂Ga on 3C-SiC(110)", "semiconductor": "3C-SiC", "semiconductor_face": "(110)", "contact": "TiNi2Ga", "contact_structure": "relaxed from COD 1522461", "contact_space_group": "Fm-3m", "spin": "none, so any magnetic order is left out", "terminating_element": null, "segregated_element": null, "method": "Periodic cells of alternating semiconductor and contact, each with two interfaces and its own orientation of the contact, which takes the strain. The learned potential PET-MAD chose each cell's endings and arrangement. Our DFT code then relaxed all but the semiconductor's middle in r²SCAN (PAW, 480 eV). A barrier joins r²SCAN's Fermi level to the bulk's HSE06 band edges through the electrostatic potential in that middle, with spin–orbit coupling in the valence edge. It and the interface energy are means of the cell's two interfaces. The interface energy is against the bulk semiconductor and the strained contact, whose strain energy is the learned potential's, at the chemical potentials given, which are in the middle of any range that is left free, and against the pure element for any added atoms. That with no reservoir has each cell at the potentials that favour it least, of those that the two crystals allow. A relaxation has settled once its forces are under 0.12 eV/Å and the next step promises under 0.03 eV, or once they are under 0.35 eV/Å and two steps have gained under 0.03 eV.", "check_against_measurements": {"summary": "This method failed its comparison with measurements on such contacts. Against 8 published barriers of cleanly laid or reacted contacts on bare 6H-SiC, it was 0.39 eV off (root mean square), and 0.18 eV too high on average. Seven more, on oxygen-covered 3C-SiC, were 0.71 eV too low. Over all 15, the difference between two contacts was 0.51 eV off, which is worse than the 0.41 eV of predicting none, and had the right sign in only 12 of 23 pairs that differ by 0.2 eV or more. Most compounds, and interface energies, are unchecked. The calculated gaps are 0.11 to 0.14 eV under the measured ones in Hara's thesis (Kyoto University). So these values are this method's, and aren't known to be a real contact's.", "properties": {}}, "notes": ["with one cell, the barrier is that of the arrangement found, and another search could give a different one", "every interface is clean and at 0 K; the search lets the outer 3 to 4 Å of each crystal mix, which for a reactive metal can take up most or all of the contact, as that may be only 11 Å thick", "the search is short and can miss the lowest arrangement, and the barriers have no image lowering or band bending", "the k-mesh is shifted to leave out the zone's centre, so states at a band's very edge aren't sampled; a negative barrier means that the Fermi level lies in the band, and its size is rough", "VASP supplied the band edges' small steps from the k-mesh to the true extrema, and the spin–orbit shift"], "electron_barrier_eV": 0.37, "hole_barrier_eV": 1.85, "hse06_band_gap_eV": 2.22, "interface_energy_J_per_m2": 1.83, "interface_energy_with_no_reservoir_J_per_m2": 2.76, "values_are": "means over the cells", "cells_without_a_result": 0, "barrier_standard_error_eV": 0.27, "barrier_standard_error_is": "from the 0.27 eV by which such a contact's cells usually scatter", "chemical_potentials_against_the_elements_eV": {"Si": -0.36, "C": -0.36, "Ti": -0.75, "Ni": -0.37, "Ga": -0.75}, "cells": [{"contact_face": "(100)", "contact_strains_percent": [5.6, -0.5], "area_angstrom2": 53.6, "formula": "C55Ga12Ni31Si60Ti13", "electron_barrier_eV": 0.37, "hole_barrier_eV": 1.85, "interface_energy_J_per_m2": 1.83, "rough_electron_barriers_at_the_semiconductors_upper_and_lower_faces_from_the_field_in_its_middle_eV": [0.23, 0.52], "k_mesh": [6, 4, 1], "largest_force_eV_per_angstrom": 0.058, "relaxation_settled": true, "thickest_mixed_layer_angstrom": 0.0, "contact_atoms": 56, "contact_atoms_over_3.6_angstrom_from_the_semiconductors": 32, "structure_from_the_learned_potential": {"lattice_angstrom": [[-6.157, 0.0, 0.0], [-3.079, -8.707, 0.0], [0.294, 3.836, 35.699]], "species": ["Ni", "Ni", "Ni", "Ni", "Ni", "Ni", "Ti", "Ga", "Ga", "Ti", "Ti", "Ga", "Ni", "Ni", "Ni", "Ni", "Ni", "Ni", "Si", "Si", "Ni", "Si", "Si", "Si", "C", "Si", "Si", "C", "C", "Si", "C", "C", "C", "Si", "Si", "C", "Si", "Si", "C", "C", "C", "Si", "C", "C", "Si", "Si", "Si", "Si", "C", "Si", "C", "Si", "C", "Si", "C", "Si", "C", "Si", "C", "Si", "C", "Si", "C", "Si", "C", "Si", "C", "Si", "C", "Si", "C", "Si", "C", "Si", "C", "Si", "C", "Si", "C", "Si", "C", "Si", "C", "Si", "C", "Si", "C", "Si", "C", "Si", "C", "Si", "C", "Si", "C", "Si", "C", "Si", "C", "Si", "C", "Si", "C", "Si", "C", "Si", "C", "Si", "C", "Si", "C", "Si", "Si", "Si", "C", "C", "Si", "C", "C", "C", "C", "Si", "Si", "Si", "C", "C", "Si", "C", "Si", "Si", "C", "C", "Si", "Si", "Ti", "Ni", "Ni", "Ni", "Ni", "Ni", "Ni", "Ti", "Ti", "Ga", "Ga", "Ti", "Ga", "Ni", "Ni", "Ni", "Ni", "Ni", "Ni", "Ga", "Ga", "Ga", "Ti", "Ti", "Ti", "Ni", "Ni", "Ni", "Ni", "Ni", "Ni", "Ga", "Ga", "Ga", "Ti", "Ti", "Ti"], "cartesian_positions_angstrom": [[-3.124, -4.605, -15.758], [-6.322, -4.641, -15.706], [-6.278, -7.561, -15.69], [-3.113, -7.643, -15.673], [-3.191, -1.904, -15.671], [-6.237, -1.86, -15.597], [-4.668, -6.073, -14.322], [-1.611, -0.362, -14.314], [-7.791, -6.062, -14.277], [-1.701, -3.238, -14.215], [-4.62, -0.422, -14.176], [-4.768, -3.342, -14.165], [-6.143, -7.485, -13.052], [-3.223, -7.522, -13.05], [-6.275, -1.812, -12.844], [-6.363, -4.974, -12.242], [-2.588, -1.137, -12.244], [-2.986, -4.976, -12.221], [-1.635, -3.052, -11.662], [-4.39, -2.402, -11.666], [-4.709, -0.176, -11.675], [-7.744, -6.59, -11.61], [-4.672, -6.424, -11.591], [-6.127, -8.714, -10.077], [-4.63, -7.566, -10.035], [-3.111, -8.666, -10.026], [-6.127, -4.374, -10.006], [-7.694, -7.585, -9.993], [-4.597, -3.277, -9.987], [-3.096, -4.399, -9.974], [-1.534, -3.357, -9.851], [-3.073, -1.074, -8.505], [-6.17, -1.075, -8.504], [-4.616, -2.154, -8.494], [-1.544, -2.168, -8.454], [-6.144, -5.467, -8.467], [-7.69, -6.537, -8.454], [-4.622, -6.548, -8.449], [-3.085, -5.484, -8.451], [-4.618, -3.252, -6.948], [-7.694, -7.625, -6.927], [-6.158, -8.712, -6.935], [-1.54, -3.258, -6.918], [-4.619, -7.632, -6.922], [-6.157, -4.347, -6.932], [-3.078, -8.707, -6.932], [-3.079, -4.349, -6.927], [-7.695, -6.53, -5.386], [-6.156, -1.09, -5.395], [-4.618, -6.532, -5.386], [-3.08, -1.09, -5.394], [-4.617, -2.178, -5.392], [-6.156, -5.441, -5.394], [-1.539, -2.177, -5.382], [-3.08, -5.442, -5.391], [-6.157, -4.354, -3.848], [-7.696, -7.619, -3.848], [-3.079, -4.354, -3.848], [-4.618, -7.619, -3.848], [-3.079, 0.0, -3.848], [-4.618, -3.265, -3.848], [0.0, 0.0, -3.848], [-1.539, -3.265, -3.848], [-4.618, -2.177, -2.309], [-6.157, -5.442, -2.309], [-1.539, -2.177, -2.309], [-3.079, -5.442, -2.309], [-4.618, -6.531, -2.309], [-3.079, -1.088, -2.309], [-7.696, -6.531, -2.309], [-6.157, -1.088, -2.309], [-3.079, 0.0, -0.77], [-4.618, -3.265, -0.77], [0.0, 0.0, -0.77], [-1.539, -3.265, -0.77], [-3.079, -4.354, -0.77], [-4.618, -7.619, -0.77], [-6.157, -4.354, -0.77], [-7.696, -7.619, -0.77], [-4.618, -6.531, 0.77], [-3.079, -1.088, 0.77], [-7.696, -6.531, 0.77], [-6.157, -1.088, 0.77], [-1.539, -2.177, 0.77], [-3.079, -5.442, 0.77], [-4.618, -2.177, 0.77], [-6.157, -5.442, 0.77], [-3.079, -4.354, 2.309], [-4.618, -7.619, 2.309], [-6.157, -4.354, 2.309], [-7.696, -7.619, 2.309], [0.0, 0.0, 2.309], [-1.539, -3.265, 2.309], [-3.079, 0.0, 2.309], [-4.618, -3.265, 2.309], [-1.539, -2.177, 3.848], [-3.079, -5.442, 3.848], [-4.618, -2.177, 3.848], [-6.157, -5.442, 3.848], [-7.696, -6.531, 3.848], [-6.157, -1.088, 3.848], [-4.618, -6.531, 3.848], [-3.079, -1.088, 3.848], [0.0, 0.0, 5.374], [-1.54, -3.262, 5.397], [-3.08, -0.002, 5.396], [-4.616, -3.265, 5.388], [-6.157, -4.354, 5.381], [-7.696, -7.625, 5.39], [-3.079, -4.357, 5.389], [-4.619, -7.626, 5.398], [-7.694, -6.537, 6.921], [-4.621, -2.178, 6.925], [-4.621, -6.541, 6.93], [-6.158, -5.467, 6.912], [-6.156, -1.08, 6.913], [-1.536, -2.17, 6.939], [-3.079, -5.459, 6.935], [-3.08, -1.087, 6.962], [-4.621, -3.302, 8.416], [-1.532, -3.293, 8.43], [-6.162, -4.364, 8.419], [-9.194, -8.691, 8.421], [-3.058, -4.34, 8.461], [-7.686, -7.601, 8.489], [-4.603, -7.606, 8.532], [-3.123, -0.038, 8.54], [-6.231, -1.125, 9.876], [-4.543, -6.255, 9.894], [-7.633, -6.482, 10.016], [-6.135, -5.333, 10.015], [-2.976, -5.327, 10.039], [-4.897, -2.471, 10.079], [-1.407, -2.521, 10.157], [-4.647, -8.665, 10.584], [-3.258, -1.416, 11.067], [-6.078, -3.901, 11.459], [-3.065, -3.902, 11.471], [-3.046, -6.613, 11.678], [-5.919, -6.535, 11.687], [-5.773, -0.94, 11.779], [-7.389, -8.172, 12.859], [-1.488, -2.24, 12.886], [-7.576, -5.187, 12.976], [-4.359, -2.4, 13.052], [-4.457, -5.167, 13.083], [-4.381, -8.117, 13.128], [-6.099, -3.701, 14.302], [-2.792, -6.66, 14.367], [-5.888, -0.919, 14.377], [-6.035, -6.667, 14.387], [-2.792, -3.75, 14.462], [-2.89, -0.854, 14.526], [-4.442, -5.212, 15.807], [-1.321, -2.295, 15.823], [-7.523, -8.122, 15.797], [-4.395, -8.102, 15.823], [-7.47, -5.207, 15.833], [-4.429, -2.358, 15.827], [-5.971, -6.678, 17.221], [-2.866, -3.823, 17.242], [-5.943, -0.879, 17.198], [-5.968, -3.764, 17.285], [-2.896, -0.83, 17.201], [-2.856, -6.633, 17.196], [-7.485, -5.257, 18.667], [-4.396, -2.314, 18.627], [-4.382, -8.079, 18.587], [-7.52, -8.132, 18.649], [-4.424, -5.222, 18.635], [-1.366, -2.307, 18.618]]}, "structure_relaxed_in_r2scan": {"lattice_angstrom": [[-6.157, 0.0, 0.0], [-3.079, -8.707, 0.0], [0.287, 3.869, 35.602]], "species": ["Ni", "Ni", "Ni", "Ni", "Ni", "Ni", "Ti", "Ga", "Ga", "Ti", "Ti", "Ga", "Ni", "Ni", "Ni", "Ni", "Ni", "Ni", "Si", "Si", "Ni", "Si", "Si", "Si", "C", "Si", "Si", "C", "C", "Si", "C", "C", "C", "Si", "Si", "C", "Si", "Si", "C", "C", "C", "Si", "C", "C", "Si", "Si", "Si", "Si", "C", "Si", "C", "Si", "C", "Si", "C", "Si", "C", "Si", "C", "Si", "C", "Si", "C", "Si", "C", "Si", "C", "Si", "C", "Si", "C", "Si", "C", "Si", "C", "Si", "C", "Si", "C", "Si", "C", "Si", "C", "Si", "C", "Si", "C", "Si", "C", "Si", "C", "Si", "C", "Si", "C", "Si", "C", "Si", "C", "Si", "C", "Si", "C", "Si", "C", "Si", "C", "Si", "C", "Si", "C", "Si", "Si", "Si", "C", "C", "Si", "C", "C", "C", "C", "Si", "Si", "Si", "C", "C", "Si", "C", "Si", "Si", "C", "C", "Si", "Si", "Ti", "Ni", "Ni", "Ni", "Ni", "Ni", "Ni", "Ti", "Ti", "Ga", "Ga", "Ti", "Ga", "Ni", "Ni", "Ni", "Ni", "Ni", "Ni", "Ga", "Ga", "Ga", "Ti", "Ti", "Ti", "Ni", "Ni", "Ni", "Ni", "Ni", "Ni", "Ga", "Ga", "Ga", "Ti", "Ti", "Ti"], "cartesian_positions_angstrom": [[-3.154, -4.65, -15.647], [-6.298, -4.68, -15.564], [-6.27, -7.548, -15.653], [-3.129, -7.693, -15.62], [-3.194, -1.947, -15.6], [-6.249, -1.855, -15.557], [-4.665, -6.128, -14.272], [-1.646, -0.385, -14.263], [-7.819, -6.117, -14.241], [-1.689, -3.267, -14.156], [-4.605, -0.431, -14.142], [-4.764, -3.365, -14.088], [-6.148, -7.49, -13.03], [-3.235, -7.58, -13.005], [-6.262, -1.836, -12.822], [-6.38, -4.966, -12.286], [-2.548, -1.112, -12.146], [-2.995, -4.939, -12.254], [-1.619, -3.064, -11.626], [-4.356, -2.42, -11.652], [-4.711, -0.202, -11.644], [-7.767, -6.6, -11.633], [-4.679, -6.402, -11.562], [-6.124, -8.699, -10.068], [-4.632, -7.554, -10.024], [-3.112, -8.65, -10.018], [-6.117, -4.38, -10.02], [-7.692, -7.571, -9.997], [-4.594, -3.274, -9.975], [-3.101, -4.408, -9.977], [-1.535, -3.377, -9.828], [-3.074, -1.064, -8.496], [-6.172, -1.067, -8.499], [-4.617, -2.147, -8.494], [-1.545, -2.165, -8.455], [-6.142, -5.469, -8.46], [-7.689, -6.535, -8.446], [-4.622, -6.547, -8.432], [-3.086, -5.487, -8.441], [-4.618, -3.252, -6.946], [-7.694, -7.626, -6.92], [-6.157, -8.71, -6.931], [-1.539, -3.256, -6.916], [-4.62, -7.633, -6.91], [-6.156, -4.345, -6.939], [-3.08, -8.706, -6.93], [-3.079, -4.346, -6.932], [-7.696, -6.528, -5.388], [-6.155, -1.091, -5.391], [-4.618, -6.53, -5.385], [-3.081, -1.092, -5.389], [-4.618, -2.18, -5.394], [-6.156, -5.438, -5.392], [-1.539, -2.177, -5.383], [-3.08, -5.44, -5.389], [-6.157, -4.354, -3.848], [-7.696, -7.619, -3.848], [-3.079, -4.354, -3.848], [-4.618, -7.619, -3.848], [-3.079, 0.0, -3.848], [-4.618, -3.265, -3.848], [0.0, 0.0, -3.848], [-1.539, -3.265, -3.848], [-4.618, -2.177, -2.309], [-6.157, -5.442, -2.309], [-1.539, -2.177, -2.309], [-3.079, -5.442, -2.309], [-4.618, -6.531, -2.309], [-3.079, -1.088, -2.309], [-7.696, -6.531, -2.309], [-6.157, -1.088, -2.309], [-3.079, 0.0, -0.77], [-4.618, -3.265, -0.77], [0.0, 0.0, -0.77], [-1.539, -3.265, -0.77], [-3.079, -4.354, -0.77], [-4.618, -7.619, -0.77], [-6.157, -4.354, -0.77], [-7.696, -7.619, -0.77], [-4.618, -6.531, 0.77], [-3.079, -1.088, 0.77], [-7.696, -6.531, 0.77], [-6.157, -1.088, 0.77], [-1.539, -2.177, 0.77], [-3.079, -5.442, 0.77], [-4.618, -2.177, 0.77], [-6.157, -5.442, 0.77], [-3.079, -4.354, 2.309], [-4.618, -7.619, 2.309], [-6.157, -4.354, 2.309], [-7.696, -7.619, 2.309], [0.0, 0.0, 2.309], [-1.539, -3.265, 2.309], [-3.079, 0.0, 2.309], [-4.618, -3.265, 2.309], [-1.539, -2.177, 3.848], [-3.079, -5.442, 3.848], [-4.618, -2.177, 3.848], [-6.157, -5.442, 3.848], [-7.696, -6.531, 3.848], [-6.157, -1.088, 3.848], [-4.618, -6.531, 3.848], [-3.079, -1.088, 3.848], [0.002, 0.001, 5.376], [-1.54, -3.261, 5.394], [-3.08, -0.003, 5.396], [-4.617, -3.262, 5.39], [-6.158, -4.352, 5.383], [-7.696, -7.622, 5.388], [-3.078, -4.355, 5.392], [-4.618, -7.625, 5.396], [-7.697, -6.534, 6.924], [-4.622, -2.179, 6.934], [-4.622, -6.532, 6.927], [-6.16, -5.464, 6.911], [-6.156, -1.074, 6.914], [-1.536, -2.168, 6.938], [-3.08, -5.449, 6.938], [-3.08, -1.09, 6.951], [-4.634, -3.296, 8.433], [-1.531, -3.28, 8.43], [-6.173, -4.369, 8.427], [-9.196, -8.685, 8.428], [-3.056, -4.328, 8.47], [-7.688, -7.6, 8.484], [-4.611, -7.593, 8.522], [-3.12, -0.021, 8.506], [-6.246, -1.099, 9.886], [-4.531, -6.236, 9.894], [-7.632, -6.518, 10.043], [-6.137, -5.342, 10.016], [-2.96, -5.321, 10.04], [-4.948, -2.466, 10.098], [-1.387, -2.498, 10.15], [-4.701, -8.644, 10.577], [-3.254, -1.477, 11.047], [-6.116, -3.922, 11.448], [-3.019, -3.976, 11.532], [-3.075, -6.591, 11.676], [-5.904, -6.514, 11.662], [-5.776, -0.818, 11.77], [-7.35, -8.144, 12.876], [-1.502, -2.217, 12.888], [-7.56, -5.218, 13.033], [-4.391, -2.372, 13.02], [-4.463, -5.173, 13.095], [-4.404, -8.089, 13.123], [-6.092, -3.647, 14.276], [-2.809, -6.704, 14.38], [-5.89, -0.884, 14.336], [-6.027, -6.667, 14.451], [-2.848, -3.756, 14.418], [-2.916, -0.822, 14.482], [-4.451, -5.211, 15.812], [-1.352, -2.284, 15.784], [-7.535, -8.125, 15.808], [-4.402, -8.119, 15.829], [-7.484, -5.194, 15.819], [-4.43, -2.32, 15.799], [-5.973, -6.7, 17.202], [-2.896, -3.797, 17.213], [-5.979, -0.871, 17.187], [-5.966, -3.723, 17.23], [-2.891, -0.83, 17.23], [-2.873, -6.647, 17.214], [-7.471, -5.239, 18.631], [-4.404, -2.294, 18.595], [-4.39, -8.099, 18.598], [-7.538, -8.125, 18.632], [-4.459, -5.224, 18.614], [-1.38, -2.303, 18.593]]}}], "notes_on_the_results": {"notes": ["the search could add or remove atoms at the chemical potentials given, as if from a reservoir, and the interface energy includes what that gained; had the two crystals been their only source, with pure elements left over, the same cells would give 2.76 J/m², or less if those elements reacted in turn"]}, "run_times": ["structure search with the learned potential PET-MAD, 2 runs (152 to 171 atoms): 858 to 886 s each on 16 vCPUs (AMD EPYC).", "r²SCAN relaxation in our DFT code (171 atoms): 481 s on 16 vCPUs (AMD EPYC).", "r²SCAN single point in our DFT code (171 atoms): 2,628 s on 16 vCPUs (Intel Xeon)."]}